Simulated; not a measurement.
{"formula": "AlP", "space_group": "F-43m", "property": "a dopant's or impurity's charge states, levels and formation energy", "of": {"defect": "Ge on Al's site"}, "series": ["Guests on Al's site in AlP (F-43m)", "Ge on Al's site in different crystals"], "results": {"r²SCAN": {"method": {"name": "r²SCAN supercell at one k-point, searched from several starting structures in PBEsol, corrected for its size, and set against HSE06's band edges, with the energies of the states that are stable or nearly so from a larger supercell of 128 atoms", "program": "VASP 6.6.1 for the supercells and the alignment of the band edges, and our DFT code for the host's permittivities, gap in HSE06 and competing phases, with our own scripts for the search, the relaxations and the size correction", "known_error": "As it's run here, 16 levels of single donors were 0.12 eV from measured ones on average, or 39% of their mean depth. It gave no value for 4 more, which may be the harder ones. The tests of the method as it's run here weren't blind: the calculation, and our rules for which values count, were refined after results on those cases had been seen, though nothing was fitted to them. With earlier builds and no larger supercell, a blind test missed our pass mark on 20 donors, whose depths were 0.15 eV from measured ones on average (75% of the mean depth). Formation energies were checked only for 8 interstitial 3d metals in Si, and were 0.43 eV (16%) from measured ones on average, and mostly too low.", "formation_energies": "They are VASP's, all shifted by under 0.01 eV, which is our DFT code's difference from it on single points at a charge of +1, each with its own elements. That is because VASP's PAW files here are lighter."}, "values": {"host_band_gap_in_HSE06_eV": 2.28, "stable_charges": [1, 0], "further_charges_may_be_stable": true, "transition_levels": [{"charges": "+1/0", "above_valence_band_eV": null, "below_conduction_band_eV": null}], "formation_energy_with_fermi_level_at_valence_band_top_eV": {"+1": -1.23, "0": null, "-1": 3.58}, "formation_energy_with_fermi_level_in_mid_gap_eV": -0.09, "growth_for_these_energies": {"favours_the_defect": "most", "chemical_potentials_from_elements_at_0_K_eV": {"Ge": -0.05, "Al": -1.49}, "in_equilibrium_with": ["solid GeP from the Materials Project"]}, "unpaired_electrons": {"+1": 0, "0": 1}}, "bader_charges": {"method": "Bader's partition of r²SCAN's density in our DFT code, on VASP's structures and spins, in units of e. They are usually much smaller than formal charges.", "by_the_cell's_charge": {"+1": {"guest": 0.78, "atom_that_it_replaces": 2.21, "nearest_neighbours": [{"element": "P", "count": 4, "mean_charge": -1.7, "in_the_perfect_crystal": -2.21}]}}}, "second_code": {"method": "Our DFT code repeated the stable states in r²SCAN as single points on VASP's structures and spins, with its own PAW files and its own energies of the elements. It then searched each for a lower electronic state, with the spin free and the atoms held. The structures, the band edges, any change in a larger supercell and any hydrogen-like estimate are taken from the first calculation, so those aren't checked. For a localised carrier only the closed shell at its structure was repeated, since its energy is taken from that.", "formation_energy_from_the_elements_in_mid_gap": {"VASP_eV": 1.36, "dft_eV": 1.36, "difference_as_percent": -0.2}, "search_by_charge": {"+1": "It found no state more than 0.05 eV lower."}}}, "HSE06": {"method": {"name": "HSE06 supercell at one k-point, with the atoms relaxed from where r²SCAN left them after a search in PBEsol, and corrected for its size, with r²SCAN's changes of energy in a larger supercell of 128 atoms", "program": "Our DFT code, after the semilocal runs in VASP 6.6.1, with our own scripts for the search, the relaxations and the size correction", "known_error": "As it's run here, 19 levels of single donors were 0.10 eV from measured ones on average, or 32% of their mean depth. It gave no value for 1 more, which may be the harder ones. The tests of the method as it's run here weren't blind: the calculation, and our rules for which values count, were refined after results on those cases had been seen, though nothing was fitted to them. With an earlier build of VASP, no larger supercell and the atoms held, a blind test missed our pass mark on 20 donors, whose depths were 0.13 eV from measured ones on average (59% of the mean depth)."}, "values": {"host_band_gap_eV": 2.28, "stable_charges": [1, 0], "further_charges_may_be_stable": true, "transition_levels": [{"charges": "+1/0", "above_valence_band_eV": null, "below_conduction_band_eV": null}]}}, "DD-RSH-CAM": {"method": {"name": "DD-RSH-CAM supercell at one k-point, with the atoms relaxed from where r²SCAN left them after a search in PBEsol, and corrected for its size, with r²SCAN's changes of energy in a larger supercell of 128 atoms", "program": "Our DFT code, after the semilocal runs in VASP 6.6.1, with our own scripts for the search, the relaxations and the size correction", "known_error": "As it's run here, 20 levels of single donors were 0.15 eV from measured ones on average, or 50% of their mean depth, and mostly too deep. The tests of the method as it's run here weren't blind: the calculation, and our rules for which values count, were refined after results on those cases had been seen, though nothing was fitted to them. With an earlier build of VASP, no larger supercell and the atoms held, a blind test missed our pass mark on 17 donors, whose depths were 0.19 eV from measured ones on average (79% of the mean depth)."}, "values": {"host_band_gap_eV": 2.49, "stable_charges": [1, 0], "further_charges_may_be_stable": true, "transition_levels": [{"charges": "+1/0", "above_valence_band_eV": null, "below_conduction_band_eV": null}]}}}, "agreement": "The functionals r²SCAN, HSE06 and DD-RSH-CAM agree that this defect can turn positive (a donor level), and that it is stable at a charge of +1 and 0. A level counts here however deep it is, and needn't dope the crystal. Further charges may be stable in each. No level has a value in two of them. Levels that aren't settled in r²SCAN, HSE06 and DD-RSH-CAM are left out of this comparison, and may differ more. These results aren't independent: the hybrids start from r²SCAN's structures and spins, or from each other's, and try no other charge, and r²SCAN takes HSE06's band edges.", "formation_energy_from_the_elements_in_mid_gap": {"about": "The guest comes from its element at 0 K, and any atom that it replaces returns to its own, so no compound limits their chemical potentials. The Fermi level is in the middle of HSE06's gap, and each method has its own lowest charge there. The elements have r²SCAN's structures and magnetic orders in each method, but for weak moments and moves worth under 0.05 eV, and any change that r²SCAN found in a larger supercell is added in each. Unless it's noted otherwise, the r²SCAN and rev-vdW-DF2 values are VASP's, shifted by our DFT code's difference from it on single points in r²SCAN. The HSE06 value comes from the same code and supercells as its levels, with no dispersion forces. The rev-vdW-DF2 value comes from single points in VASP on r²SCAN's structures and spins, at each charge within 0.5 eV of the lowest in r²SCAN. HSE06's and rev-vdW-DF2's formation energies haven't been checked against measurements.", "r²SCAN": {"program": "VASP, shifted towards our DFT code", "charge": 1, "energy_eV": 1.36}, "HSE06": {"program": "our DFT code", "charge": 1, "energy_eV": 1.33, "by_charge_with_fermi_level_at_valence_band_top_eV": {"+1": 0.19}}, "rev-vdW-DF2": {"program": "VASP, shifted towards our DFT code", "charge": 1, "energy_eV": 1.28}, "agreement": {"on_the_sign": "they agree", "spread_eV": 0.08, "spread_as_percent_of_the_mean_size": 6}}, "explaining_quantities": {"about": "These are for the first supercell, and the charges that came out stable, except those whose energy is only an estimate. Each functional relaxes from the last one's structure, and stops once it's predicted to gain under 8 meV more (16 in r²SCAN, after its first step), so distances may be a few hundredths of an Å off its own minimum, or still the last one's. One k-point can split bonds that should be equal, by as much as 6% for a soft centre in a narrow gap, and so a splitting of that size doesn't show a real distortion. A guest's move off its site may be false too. Orbitals are Kohn–Sham ones at the supercell's one k-point, which misses the band edges, and count from that functional's own valence-band top with no correction for the cell's charge, so they aren't transition levels. The nearest atoms needn't all be bonded.", "host_band_edges_on_r²SCAN's_structure_with_the_mean_potentials_aligned": {"r²SCAN": {"valence_band_top_eV": 0.0, "conduction_band_bottom_eV": 1.93}, "HSE06": {"valence_band_top_eV": -0.3, "conduction_band_bottom_eV": 1.98}}, "host_static_permittivity_in_r²SCAN_principal_values": [9.5, 9.5, 9.5], "r²SCAN": {"moments_and_shares": "within VASP's atomic spheres", "nearest_atoms_of_the_replaced_atom_Å": {"P": [2.37, 2.37, 2.37, 2.37]}, "by_charge": {"+1": {"no_atom_moved_in_this_functional": true, "nearest_atoms_Å": {"P": [2.37, 2.37, 2.37, 2.37]}, "guest_off_its_site_Å": 0.02, "largest_move_of_a_host_atom_Å": 0.04, "the_cell's_moment_μB": 0, "highest_filled_orbital": {"eV": -0.12, "percent_on_the_guest": 1}, "lowest_empty_orbital": {"eV": 2.12, "percent_on_the_guest": 37}}, "0": {"is_settled": false, "nearest_atoms_Å": {"P": [2.41, 2.42, 2.44, 2.44]}, "guest_off_its_site_Å": 0.06, "largest_move_of_a_host_atom_Å": 0.11, "percent_of_the_trapped_carrier_on_the_guest": 37}}}, "HSE06": {"moments_and_shares": "Hirshfeld's and Voronoi's, in our DFT code", "nearest_atoms_of_the_replaced_atom_Å": {"P": [2.37, 2.37, 2.37, 2.37]}, "by_charge": {"+1": {"nearest_atoms_Å": {"P": [2.35, 2.35, 2.36, 2.36]}, "guest_off_its_site_Å": 0.02, "largest_move_of_a_host_atom_Å": 0.03, "the_cell's_moment_μB": 0, "highest_filled_orbital": {"eV": -0.17, "percent_on_the_guest": 0}, "lowest_empty_orbital": {"eV": 2.62, "percent_on_the_guest": 13}}}}, "DD-RSH-CAM": {"moments_and_shares": "Hirshfeld's and Voronoi's, in our DFT code", "nearest_atoms_of_the_replaced_atom_Å": {"P": [2.37, 2.37, 2.37, 2.37]}, "by_charge": {"+1": {"no_atom_moved_in_this_functional": true, "nearest_atoms_Å": {"P": [2.37, 2.37, 2.37, 2.37]}, "guest_off_its_site_Å": 0.02, "largest_move_of_a_host_atom_Å": 0.04, "the_cell's_moment_μB": 0, "highest_filled_orbital": {"eV": -0.18, "percent_on_the_guest": 0}, "lowest_empty_orbital": {"eV": 2.85, "percent_on_the_guest": 12}}}}}, "structure": {"host": {"relaxed_in": "r²SCAN", "relaxed_by": "our DFT code", "cell": {"a": 5.478}, "sites": [["Al", "4a", 0, 0, 0], ["P", "4c", 0.25, 0.25, 0.25]], "starting_structure": "a measured one from the Crystallography Open Database"}, "defect_in_r²SCAN": {"supercell_vectors_Å": [[-8.218, 0.0, 8.218], [0.0, 8.218, 8.218], [-8.218, 8.218, 0.0]], "the_16_nearest_atoms_from_the_guest_by_charge_Å": {"+1": [["P", 1.36, -1.38, -1.36], ["P", -1.36, -1.38, 1.36], ["P", 1.38, 1.35, 1.38], ["P", -1.38, 1.36, -1.38], ["Al", 2.76, 2.73, -0.02], ["Al", -2.75, 2.74, 0.03], ["Al", 0.03, 2.74, -2.75], ["Al", -0.02, 2.74, 2.76], ["Al", 2.75, 0.0, -2.75], ["Al", -2.74, 0.0, 2.75], ["Al", -2.75, -0.05, -2.75], ["Al", 2.76, -0.05, 2.76], ["Al", -0.03, -2.77, -2.75], ["Al", -2.75, -2.77, -0.03], ["Al", 2.75, -2.77, 0.03], ["Al", 0.03, -2.77, 2.75]], "0, not settled": [["P", 1.36, 1.46, 1.36], ["P", -1.38, 1.43, -1.37], ["P", 1.42, -1.33, -1.46], ["P", -1.47, -1.33, 1.42], ["Al", -0.03, -2.69, 2.74], ["Al", 2.74, -2.69, -0.03], ["Al", 2.72, 0.05, 2.72], ["Al", -0.01, -2.69, -2.77], ["Al", -2.78, -2.69, -0.01], ["Al", -2.75, 0.04, -2.74], ["Al", -0.03, 2.8, 2.73], ["Al", 2.73, 2.8, -0.03], ["Al", 2.75, 0.06, -2.79], ["Al", -2.79, 0.06, 2.75], ["Al", 0.0, 2.79, -2.75], ["Al", -2.75, 2.79, 0.0]]}}}, "notes": {"on all the methods": ["Charges from +1 to −1 were calculated, in a supercell of 54 atoms whose images lie 11.6 Å apart. There, at one mean-value k-point, away from Γ, VASP relaxed 18 defect structures with PBEsol, and then, with r²SCAN, the best at each charge that the defect held. A relaxation stops, often at its first step in the second functional, once it is predicted to gain under 4 meV more in the first or 8 meV in the second (16 after its first step), and that gain is counted. One that runs out of steps may have up to 50 meV left. The size correction (after Kumagai and Oba) uses a static permittivity of 9.5. Of the structures in PBEsol, 8 began from random distortions, at charges of +1 and 0. Where PBEsol left other forms near the best there, the lowest few were relaxed in r²SCAN too. That stage found no clearly lower state that is counted.", "Only the nearest neighbours are listed, so longer bonds may be left out.", "Every value leaves out spin–orbit coupling, which in r²SCAN narrows the host's gap by 0.02 eV (1%).", "The host was relaxed with its symmetry kept. On a coarser k-mesh that both codes took, VASP's gap with the supercell's PAW files differs from our DFT code's in HSE06 by +0.004 eV (+0.2%), and in DD-RSH-CAM by +0.014 eV (+0.6%).", "DD-RSH-CAM's share of exact exchange comes from the electronic permittivity in r²SCAN, and wasn't made self-consistent. Fitted to the screening in the random-phase approximation on r²SCAN's bands, its inverse range is 1.23 Å⁻¹.", "The search can still miss a lower structure. In 91 settled defects of a random sample, twelve further random starting structures at each charge that they held lowered the least energy at some Fermi level by over 0.1 eV in 11, in r²SCAN's first supercell. The median of those falls was 0.4 eV (17% of the gap), and the largest 1.9 eV. Counting unstable charges too, 27 of 424 states fell by over 0.1 eV. This record's values include no such further random structures.", "To scale any error here, 0.1 eV is 4.4% of this crystal's gap in HSE06. The tests and other runs of ours that the methods' notes cite mostly used earlier builds of the programs."], "on r²SCAN": ["Aligned by the mean electrostatic potential, HSE06's valence-band top lies 0.30 eV below r²SCAN's, and its conduction-band bottom 0.05 eV above r²SCAN's, whose gap is 1.93 eV with the supercell's settings. Unless it is said below, a deep level stays put while those edges move, so its depth changes by that edge's shift.", "With r²SCAN, VASP also relaxed the states that are stable or nearly so in a larger supercell, of 128 atoms whose images lie 15.5 Å apart, and corrected them likewise. That changed their energies by −0.01 eV at +1, +0.03 eV at 0 and +0.06 eV at 0 with the electron trapped. The results include those changes, while the structures and the relaxation that follows a capture are the first cell's. Any other charge takes the change of the nearest one that was repeated without a trapped carrier. Counting from the valence-band top, the first cell alone gave (+1/0) at 1.89 eV. Not all of that is settled.", "It isn't known whether the defect can turn negative.", "At a charge of +1, it has 4 P at 2.37 Å, where Al had 4 P at 2.37 Å. At a charge of 0 the defect has the localised electron. 37% of its orbital is on one Ge, with 45% in all on four P nearby. The Ge's 4 bonds to P, of 2.37 Å, lengthen by between 0.04 and 0.07 Å.", "The following capture's numbers are only for information, and aren't settled, since the energy of one of its two charges isn't. At a charge of 0 the defect can capture a hole from the valence-band top, which frees 1.96 eV. The atoms then move, by 1.5 amu^½ Å in mass-weighted distance, and give 0.29 eV to phonons, so the emission peaks at 1.67 eV. Of that relaxation, 0.05 eV is the correction for the cell's size, mostly for the ions' polarisation beyond it. The motion and its forces are only those within the cell. By the forces that set off that motion, the phonons' mean energy is 44 meV, and so the Huang–Rhys factor is 6.5. That makes the band 0.26 eV wide at half its height in the cold, and 0.32 eV at 300 K. The two states' parabolas cross 2.4 eV up, which is the classical barrier to capture without light. Any error in HSE06's gap passes into these energies.", "At a charge of 0 the electron is loosely trapped. In our tests such ones came out up to 1.1 eV deeper than in HSE06, so that charge's energy and levels aren't settled.", "These numbers aren't settled, and are only for information. With the Fermi level at the valence-band top, the formation energy came out at 0.73 eV at a charge of 0. A localised carrier's energy is from an orbital of the distorted cell without it, and moves with its band edge from r²SCAN to HSE06. Counted from the valence-band top, the runs put the level (+1/0) at 1.96 eV.", "With the Fermi level less than 1.23 eV above the valence-band top its energy is below zero, so it would form until it had pushed the Fermi level back.", "The chemical potentials rest on energies at 0 K in r²SCAN, by our DFT code, of the elements, the host and any competing phases, each relaxed within its symmetry and searched for lower magnetic states in small cells. Those phases were picked from lists of known and predicted crystals by earlier calculations and learned potentials' estimates, so one may have been missed. Unmeasured cells that seem to be only the host with a little of the guest weren't counted.", "The formation energy depends only on the difference between the two chemical potentials, and other pairs may give the same."], "on HSE06": ["Our DFT code then relaxed the perfect cell and four of the defect's structures in HSE06, on the same lattice. The perfect cell's atoms hardly moved. The valence-band top is the perfect cell's highest level, moved by HSE06's step from its k-point to the true top, and the gap of 2.3 eV is HSE06's by our DFT code.", "At each structure's end our DFT code searched for a lower electronic state, with the net spin free. The atoms were held in that search, so it can miss a state that is lower only once they have moved. For the states that count it found none more than 0.03 eV lower.", "With r²SCAN, VASP also relaxed the states that are stable or nearly so in a larger supercell, of 128 atoms whose images lie 15.5 Å apart, and corrected them likewise. That changed their energies by −0.01 eV at +1 and +0.06 eV at 0. HSE06 wasn't run in that cell, and its energies at those charges are given the same changes. Any other charge takes the change of the nearest one that was repeated without a trapped carrier. Where its own electron is spread and not trapped, that state takes the change of the one without it.", "As the Fermi level rises through the gap, the defect's charge goes from +1 to 0. (+1/0) isn't settled: at a charge of 0, the study in r²SCAN, with self-interaction taken out, traps its electron, and the hybrid binds it less than that study does, and by under 0.6 eV if at all, starting from a structure from that study. It isn't known whether the defect can turn negative.", "Counting from the valence-band top, the study from r²SCAN's energies, in the same gap, has (+1/0) at 1.96 eV. That study's energy at a charge of 0 isn't plain r²SCAN's, whose self-interaction tends to spread a carrier. The trapped electron's energy is taken from its orbital, as calculated in the same structure without that carrier. Not all of that study's levels are settled.", "At a charge of +1, it has 4 P at 2.36 Å, where Al had 4 P at 2.37 Å.", "The defect's own relaxation in HSE06 gained 0.00 eV at +1 and 0.00 eV at −1. With self-interaction taken out, the study in r²SCAN traps an electron 0.32 eV from the conduction-band bottom, at a charge of 0. Methods can differ by half an eV or more on such a carrier, even on one structure.", "These further numbers aren't settled. A state at a charge of 0 isn't counted, since a carrier is bound less than in r²SCAN with its self-interaction taken out. If it is counted, then by HSE06's own states, at +1, 0 and −1, (+1/0) lies 0.02 eV below the conduction-band bottom.", "No starting structure put a second electron into the first one's distortion, so a state with two may lie lower than any here, which would deepen its level or add one."], "on DD-RSH-CAM": ["Our DFT code then relaxed the perfect cell and four of the defect's structures in DD-RSH-CAM, on the same lattice. The perfect cell's atoms hardly moved. The valence-band top is the perfect cell's highest level, moved by DD-RSH-CAM's step from its k-point to the true top, and the gap of 2.5 eV is DD-RSH-CAM's by our DFT code. DD-RSH-CAM's share of exact exchange falls from 100% at short range to 14% at long range, which is the inverse of the crystal's electronic permittivity, and is half way between at 0.4 Å.", "At each structure's end our DFT code searched for a lower electronic state, with the net spin free. The atoms were held in that search, so it can miss a state that is lower only once they have moved. For the states that count it found none more than 0.03 eV lower.", "With r²SCAN, VASP also relaxed the states that are stable or nearly so in a larger supercell, of 128 atoms whose images lie 15.5 Å apart, and corrected them likewise. That changed their energies by −0.01 eV at +1 and +0.06 eV at 0. DD-RSH-CAM wasn't run in that cell, and its energies at those charges are given the same changes. Any other charge takes the change of the nearest one that was repeated without a trapped carrier. Where its own electron is spread and not trapped, that state takes the change of the one without it.", "As the Fermi level rises through the gap, the defect's charge goes from +1 to 0. (+1/0) isn't settled: at a charge of 0, the study in r²SCAN, with self-interaction taken out, traps its electron, and the hybrid binds it less than that study does, and by under 0.6 eV if at all, starting from a structure from that study. It isn't known whether the defect can turn negative.", "Counting from the valence-band top, the study from r²SCAN's energies, in HSE06's gap of 2.3 eV, has (+1/0) at 1.96 eV. That puts (+1/0) 0.32 eV below HSE06's conduction-band bottom. That study's energy at a charge of 0 isn't plain r²SCAN's, whose self-interaction tends to spread a carrier. The trapped electron's energy is taken from its orbital, as calculated in the same structure without that carrier. Not all of that study's levels are settled.", "At a charge of +1, it has 4 P at 2.37 Å, where Al had 4 P at 2.37 Å.", "The defect's own relaxation in DD-RSH-CAM gained 0.00 eV at +1 and 0.00 eV at −1. With self-interaction taken out, the study in r²SCAN traps an electron 0.32 eV from the conduction-band bottom, at a charge of 0. Methods can differ by half an eV or more on such a carrier, even on one structure.", "These further numbers aren't settled. A state at a charge of 0 isn't counted, since a carrier is bound less than in r²SCAN with its self-interaction taken out. If it is counted, then by DD-RSH-CAM's own states, at +1, 0 and −1, (+1/0) lies 0.09 eV below the conduction-band bottom.", "No starting structure put a second electron into the first one's distortion, so a state with two may lie lower than any here, which would deepen its level or add one."]}, "run_times": ["HSE06 single point, with a search for lower states, in our DFT code (54 atoms): 66 s on 8 vCPUs (AMD EPYC).", "HSE06 relaxation, with a search for lower states, in our DFT code, 5 runs (54 atoms): 26 to 205 s each on 8 vCPUs (AMD EPYC, Intel Xeon).", "HSE06 band edges of the host in our DFT code (2 atoms): 4 s on 16 vCPUs (AMD EPYC).", "DD-RSH-CAM single point, with a search for lower states, in our DFT code (54 atoms): 87 s on 8 vCPUs (AMD EPYC).", "DD-RSH-CAM relaxation, with a search for lower states, in our DFT code, 5 runs (54 atoms): 34 to 366 s each on 8 vCPUs (AMD EPYC, Intel Xeon).", "DD-RSH-CAM band edges of the host in our DFT code (2 atoms): 5 s on 16 vCPUs (AMD EPYC).", "HSE06 single point of a reference in our DFT code, 2 runs (1 to 2 atoms): 11 to 16 s each on 8 vCPUs (AMD EPYC).", "r²SCAN single point, with a search for lower states, in our DFT code, 3 runs (54 atoms): 20 to 27 s each on 8 vCPUs (AMD EPYC).", "r²SCAN single point of a reference in our DFT code, 2 runs (1 to 2 atoms): 4 to 7 s each on 8 vCPUs (AMD EPYC, Intel Xeon)."]}